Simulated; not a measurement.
{"formula": "Ba4CaMn2O9", "space_group": "P321", "property": "effective masses", "method": {"name": "r²SCAN+U without spin–orbit coupling or phonons, as the bare bands' conductivity masses, averaged over each edge's carriers at 300 K", "program": "The DFT code and BoltzTraP2 26.3.1"}, "notes": ["A carrier's mass is the harmonic mean over directions.", "The distance to the next band is the least at one k-point, among the states within 0.1 eV of the edge.", "The moments are held in their order, which a real crystal may have lost at 300 K. Another order, even of nearly the same energy, can halve or double a heavy mass.", "These masses can depend strongly on the U, and with the same U two codes differed by a quarter in one of our tests. Real carriers in such a crystal may hop as small polarons, which are left out.", "The remaining notes are on the crystal's structure and ground state.", "In our tests on oxides, the gap in r²SCAN with a U missed measured ones by 0.5 eV on average, and was about as often too wide as too narrow.", "r²SCAN+U can choose the wrong magnetic order, or give one to a crystal that really has none."], "caution": "Some of these results are doubtful; see the notes after them.", "values": {"electron_mass_mₑ": 12, "electron_masses_by_direction_mₑ": {"in the ab plane": 14, "along c": 9.3}, "electron_density_of_states_mass_mₑ": 9.8, "effective_density_of_conduction_states_at_300_K_per_cm3": 7.7e+20, "conduction_bottom_at": "Γ", "distance_to_the_next_conduction_band_of_its_spin_eV": 0.0, "hole_mass_mₑ": 15, "hole_masses_by_direction_mₑ": {"in the ab plane": 14, "along c": 16}, "hole_density_of_states_mass_mₑ": 8.3, "effective_density_of_valence_states_at_300_K_per_cm3": 6e+20, "valence_top_at": "Γ", "distance_to_the_next_valence_band_of_its_spin_eV": 0.01}, "structure": {"cell": {"a": 10.131, "c": 8.201}, "sites": [["Ba", "3e", 0.3583, 0, 0], ["Ba", "3f", 0.3259, 0, 0.5], ["Ba", "6g", 0.0277, 0.6896, 0.7427], ["Ca", "1a", 0, 0, 0], ["Ca", "2d", "1/3", "2/3", 0.2468], ["Mn", "2c", 0, 0, 0.3427], ["Mn", "2d", "1/3", "2/3", 0.586], ["Mn", "2d", "1/3", "2/3", 0.9041], ["O", "3f", 0.8566, 0, 0.5], ["O", "6g", 0.0066, 0.1593, 0.2116], ["O", "6g", 0.181, 0.5261, 0.7457], ["O", "6g", 0.1855, 0.6793, 0.0355], ["O", "6g", 0.1851, 0.6761, 0.4568]], "relaxed_in": "r²SCAN+U (U = 1.7 eV on Mn)", "starting_structure": "a guess, made by putting other elements into another crystal's structure, and relaxing or resizing it with learned potentials"}, "ground_state": {"method": "r²SCAN+U", "program": "dft", "energy_above_hull_meV_per_atom": 0, "magnetic_order": "antiferromagnetic"}, "notes_on_the_results": {"notes": ["Two bands of one spin meet at the conduction bottom, to within 5 meV."], "on_the_method": {"known_error": "We have no test on magnets or on bands as narrow as its electrons' and holes', whose masses depend strongly on the functional and the U, and whose real carriers often hop as small polarons."}}, "run_times": {"this_property": ["r²SCAN+U single point with band energies, 6 runs (48 atoms, 80 k-points, spin-polarised): from 69 s (bands at 16 k-points) to 6.8 min (bands at 160 k-points) on 16 vCPUs (AMD EPYC), summing to 31 min.", "BoltzTraP2, band interpolation and Boltzmann transport (48 atoms, 50 bands, 80 irreducible k-points): 6 s on 4 vCPUs (Intel Xeon).", "Together these used 8.2 vCPU-hours."]}}